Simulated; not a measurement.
{"formula": "CuHg(SeO3)2", "space_group": "P2_1/c", "property": "relaxed structure and ground state", "method": {"name": "LDA", "program": "dft", "in_general": "The crystal is relaxed with density functional theory in a plane-wave PAW code, using LDA, the local density approximation, with spin. DFT starts from a learned potential's guess (PET-MAD or PET-OMat) where that lies near the starting structure, and from the starting structure too where the guess goes far. A few collinear magnetic orders are tried wherever a moment survives, and the relaxation keeps the starting symmetry unless such an order lowers it. All this is at 0 K, for perfectly ordered crystals, without zero-point energy, spin–orbit coupling, a Hubbard U or long-range dispersion forces.", "caveats": ["Its PAW files were made for PBE, and in tests two programs' LDA formation energies typically differed by 0.01 eV per atom, and by 0.02 in oxides."]}, "structure": {"cell": {"a": 7.48, "b": 10.189, "c": 7.225, "beta": 94.17}, "sites": [["Cu", "4e", 0.182, 0.0835, 0.4825], ["Hg", "4e", 0.2386, 0.0595, 0.0158], ["Se", "4e", 0.0741, 0.7243, 0.7441], ["Se", "4e", 0.4465, 0.6091, 0.1828], ["O", "4e", 0.044, 0.6201, 0.9244], ["O", "4e", 0.0531, 0.6168, 0.5595], ["O", "4e", 0.1358, 0.2068, 0.2837], ["O", "4e", 0.2845, 0.0098, 0.7093], ["O", "4e", 0.3687, 0.0114, 0.3464], ["O", "4e", 0.4941, 0.6448, 0.411]], "relaxed_in": "LDA", "starting_structure": "a measured one from the Crystallography Open Database", "before_relaxation": {"space_group": "P2_1/c", "cell": {"a": 7.583, "b": 10.367, "c": 7.413, "beta": 95.01}, "sites": [["Cu", "4e", 0.1831, 0.082, 0.4806], ["Hg", "4e", 0.2398, 0.055, 0.0091], ["Se", "4e", 0.0682, 0.7185, 0.7444], ["Se", "4e", 0.4515, 0.6086, 0.1905], ["O", "4e", 0.0391, 0.6163, 0.9184], ["O", "4e", 0.0493, 0.6152, 0.5646], ["O", "4e", 0.1355, 0.2121, 0.2869], ["O", "4e", 0.293, 0.0078, 0.7077], ["O", "4e", 0.3685, 0.0153, 0.3411], ["O", "4e", 0.4971, 0.6423, 0.4134]]}}, "values": {"volume_Å3_per_atom": 13.73, "density_g_per_cm3": 6.27, "formation_energy_eV_per_atom": -0.875, "band_gap_eV": 0.66, "least_direct_gap_eV": 0.66, "magnetic_order": "antiferromagnetic", "net_spin_moment_μB_per_formula_unit": 0.0, "largest_atomic_spin_moment_μB": 0.57}, "measured": ["Measured at an unlisted temperature: a = 7.583 Å, b = 10.367 Å, c = 7.413 Å and β = 95.01° (Cao et al., Dalton Transactions, 2015; COD 7035128). The relaxed volume is 5.4% smaller. In the measured cell, the relaxed fractional coordinates put every atom within 0.08 Å of its measured place."], "notes_on_the_results": {"notes": ["Relaxed CuHg(SeO₃)₂: space group P2_1/c, 40 atoms in the primitive cell, 13.73 Å³ per atom, 6.27 g/cm³", "Neighbours: Cu has 5 O (4 at 1.90 to 1.92 and 1 at 2.34 Å). Hg has 6 O at 2.21 to 2.61 Å [2 more O at 2.96 to 2.98 Å]. Se1 and Se2 have 3 O at 1.70 to 1.73 Å [SeO₃ trigonal pyramid]. O1 has 1 Se at 1.71 Å and 2 Cu at 1.90 and 2.34 Å. O2 has 1 Se at 1.72 Å and 2 Hg at 2.29 and 2.30 Å. O3 and O5 have 1 Se at 1.72 to 1.73 Å, 1 Cu at 1.91 to 1.92 Å (Se–O–Cu 118°) and 1 Hg at 2.56 to 2.61 Å. O4 has 1 Se at 1.73 Å, 1 Cu at 1.91 Å (Se–O–Cu 115°) and 1 Hg at 2.32 Å. O6 has 1 Se at 1.70 Å and 1 Hg at 2.21 Å (Se–O–Hg 106°). The shortest Cu–Cu distance is 3.24 Å, Cu–Hg 3.44 Å and Hg–Hg 3.76 Å.", "Formation energy: −0.875 eV per atom, from fcc Cu (space group Fm-3m), solid Hg (space group R-3m), trigonal Se (space group P3_121) and O₂ molecules.", "Magnetism: antiferromagnetic, with no net moment. Spins are parallel out to 4.96 Å, and opposed in all of the Cu–Cu pairs at 5.04 Å and in none at 6.58 Å. The spins form (100) layers 2.7 to 4.7 Å apart, two up and two down. The moments within atomic spheres, whose radii are about 0.4 of each atom's shortest bond and so grow with it, are Cu ±0.57, O1 ±0.08, O3 ±0.08, O4 ±0.06, O5 ±0.08 μB.", "This is the lowest state found from 14 collinear starts. On the structure relaxed from parallel spins, rougher runs with fewer k-points give the states these energies in meV per Cu, by the share of Cu–Cu pairs that are opposed: this order (none at 3.24 Å, none at 4.96 Å and all at 5.04 Å), −5.0; all at 3.24 Å, none at 4.96 Å and all at 5.04 Å, −3.2; none at 3.24 Å, half at 4.96 Å and all at 5.04 Å, −2.3; all at 3.24 Å, half at 4.96 Å and all at 5.04 Å, −1.3; parallel, 0. With the full k-points, and relaxed only where that promised a gain, this state lies 5.0 meV per Cu below parallel spins. Relaxing this order promised next to no gain, so its structure is the one to which the parallel start relaxed. The list leaves out further states, from −1.2 up.", "Band gap (LDA): 0.66 eV, direct. That is in the zone of the magnetic cell, which is twice as large as the crystal's primitive cell and folds its bands."]}, "run_times": {"this_calculation": ["The learned potential PET-MAD, first guess at the structure, which DFT may not use (40 atoms): 31 s on 4 vCPUs (AMD EPYC).", "LDA single point, 20 runs (spin-polarised): from 8 s (40 atoms, 24 k-points, light settings) to 62 s (80 atoms, 42 k-points) on 16 vCPUs, summing to 9.4 min.", "LDA single point (40 atoms, 24 k-points, light settings): 27 s on 4 vCPUs (Intel Xeon).", "LDA relaxation (40 atoms, 36 k-points, spin-polarised, 7 steps): 44 s on 16 vCPUs (AMD EPYC).", "LDA single point with band energies, 2 runs (80 atoms, 42 k-points, spin-polarised): 3.0 min (bands at 75 k-points) and 3.1 min (bands at 29 k-points) on 16 vCPUs.", "Together these used 4.4 vCPU-hours."]}}